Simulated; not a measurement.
{"material": "Ruddlesden–Popper Sr₂TiO₄, as a (001) film clamped to the lattice of SrRuO₃", "wanted": "its permittivity, soft modes and gap, as a capacitor's dielectric", "series": ["Ruddlesden–Popper Sr₂TiO₄, as a (001) film clamped to the lattice of an electrode: the electrode changes", "Ruddlesden–Popper Srₙ₊₁TiₙO₃ₙ₊₁, as a (001) film clamped to the lattice of SrRuO₃: n changes"], "method": "Plane-wave PAW DFT in VASP 6.6.1 (a patched build, r10), at 0 K and without spin, in a neutral periodic cell, Sr₈Ti₄O₁₆. It has a cutoff of 600 eV, mostly the GW potentials, a correction for Pulay stress, and 8 k-points, moved a quarter of a step off Γ. The learned potential PET-MAD searched for distortions from 33 shaken starts, and PBEsol relaxed its lowest minimum. Each functional relaxed the atoms and the lattice itself, and went on downhill wherever a vibration at Γ was unstable, alone or with a strain, whose stiffness was taken from the learned potential. So only distortions with this cell's period were tried. The film is a bulk cell with no surfaces, which can stretch and shear out of its plane. Its strain is counted from the stress-free cell's lattice in the same functional, made tetragonal at its own volume, and is positive in tension. The electrode gives only its lattice, which is relaxed in that functional without spin. The misfit is between the two crystals' lattices, each averaged to its ideal phase's symmetry. Force constants are by central differences: along all 81 directions in PBEsol, and along the soft and polar ones (18 in r²SCAN+rVV10 and 18 in the LDA) in the others, with PBEsol's between the rest. Optical permittivities and Born charges are by perturbation theory, which VASP doesn't have for meta-GGAs. So each permittivity that is labelled r²SCAN+rVV10 has that functional's structure and forces, but PBEsol's optical part and Born charges on that structure. For fields of 1 MV/cm, the atoms are relaxed at fixed strain under the field's forces on their zero-field Born charges, with the symmetry that the field leaves. Gaps are on a finer mesh through Γ. A hybrid's is for the r²SCAN+rVV10 structure, as PBEsol's gap there plus the hybrid's change from it on a coarse mesh. The dielectric-dependent hybrid is PBE0 with its share of exact exchange set to 1 over PBEsol's mean optical permittivity there.", "definitions": "Permittivities are relative and at fixed strain, for one domain with classical ions at 0 K, and have no part from moving walls, hopping defects or carriers. a, b and c are the conventional axes of the ideal Ruddlesden–Popper structure, as this cell deforms them. Where it shears them, values along a, b and c are along the three perpendicular directions that lie nearest to them. A mean is a third of the trace. A numerical range is for every force constant being 0.1 eV/Å² stiffer or softer, and a permittivity is given as over a value where a direction that carries a dipole is too flat to resolve. The permittivity between two fields is the change in electric displacement over the change in field, each applied to the relaxed cell. An axis's soft mode is the lowest transverse vibration that gives at least a tenth of the ions' permittivity along it, or else the one that gives most. Where several give about a tenth, a slight change in the forces can change which that is. Even with no strain, a film's plane can split equal vibrations, and so their share. A negative frequency is an imaginary one. A polar distortion is one that allows a polarisation which the ions on their ideal sites wouldn't, and may be only a dopant's off-centring. Shifts are from the nearest ideal sites, less the anions' mean shift. Their polarisation has no part from the electrons, and includes that of the atoms that move around a dopant or vacancy, which isn't ferroelectricity. Space groups hold within 0.012 Å, and coordinations are Hoppe's effective ones. A cell's framework is the bonds of the cations on Ti's sites, up to 1.3 times each one's mean length. The cell counts as its phase while it keeps most of the ideal framework's bonds, gains few others, and keeps roughly its shape, so it may be tilted, distorted, or rebuilt around a dopant.", "known_errors": ["Against measurements, where the first method is judged by marks that were set beforehand. In these checks alone, a cell with any polar distortion counts as having a 1/ε of 0, since none of the measured crystals is ferroelectric.", "1/ε of titanates and KTaO₃ at room temperature, in r²SCAN+rVV10, PBEsol and the LDA: 5 values are off by a mean 46%, 61% and 32%, or with signs −43%, −61% and −12% (mark 20%). That misses. Scored again afterwards, with each polar cell's own permittivity: 5 values are off by a mean 36%, 42% and 32%, or with signs −33%, −41% and −12%.", "1/ε of rutile, titanates and BaZrO₃ under 50 K, in r²SCAN+rVV10, PBEsol and the LDA: 6 values are off by a mean 32%, 49% and 31%, or with signs −27%, −49% and −2.7% (mark 20%). That misses.", "1/ε between undoped oxides or their axes, in r²SCAN+rVV10, PBEsol and the LDA: 20 changes are off by 23%, 24% and 26% of their mean size (mark 50%); the sign is right in 20, 20 and 20 of 20 (mark 80%). That passes. Scored again afterwards, with each polar cell's own permittivity: 20 changes are off by 24%, 26% and 26% of their mean size; the sign is right in 20, 19 and 20 of 20.", "Whether a crystal, alloy or strained film is ferroelectric when cold, in r²SCAN+rVV10, PBEsol and the LDA: it's right in 17, 15 and 17 of 19 (mark 80%). That passes.", "Anatase's soft mode under strain, with no measurement on strained rutile, in r²SCAN+rVV10, PBEsol and the LDA: 3 changes are off by 113%, 121% and 62% of their mean size (mark 50%); the sign is right in 3, 3 and 3 of 3 (mark 100%). That misses.", "SrTiO₃'s permittivity between ±1 MV/cm at room temperature, from a fit that is probably extrapolated, and which of two directions in rutile a field lowers more, in r²SCAN+rVV10, PBEsol and the LDA: 1 value is off by 39%, 54% and 17%, or with signs 39%, 54% and 17% (mark 30%); the sign is right in 1, 1 and 1 of 1 (mark 100%). That misses.", "Undoped oxides' soft modes at room temperature, in r²SCAN+rVV10, PBEsol and the LDA: 11 values are off by a mean 17%, 27% and 15%, or with signs −14%, −27% and −9% (mark 15%). That misses.", "Lattice constants from rutile to RuO₂, IrO₂ and SnO₂, in r²SCAN+rVV10, PBEsol and the LDA: 6 changes are off by 10%, 17% and 16% of their mean size (mark 20%); the sign is right in 6, 6 and 6 of 6 (mark 100%). That passes.", "Undoped oxides' lattice constants at room temperature, in r²SCAN+rVV10, PBEsol and the LDA: 12 values are off by a mean 0.2%, 0.3% and 1.2%, or with signs −0.2%, −0.3% and −1.2% (mark 0.5%). That passes.", "Undoped oxides' optical permittivity, which for the first method is PBEsol's on its structure, in r²SCAN+rVV10, PBEsol and the LDA: 7 values are off by a mean 15%, 16% and 15%, or with signs 15%, 16% and 15% (mark 10%). That misses.", "Undoped oxides' gaps, mostly optical ones, in HSE06, the dielectric-dependent hybrid, r²SCAN+rVV10, PBEsol and the LDA: 18 values are off by a mean 8%, 6%, 29%, 42% and 40%, or with signs −2.6%, 3.0%, −29%, −42% and −40% (mark 10%); 11 changes are off by 38%, 20%, 38%, 48% and 43% of their mean size (mark 50%); the sign is right in 10, 11, 10, 9 and 10 of 11 (mark 80%). That passes.", "A ferroelectric cell's permittivity is that of one frozen domain. So a dopant or strain that makes it more polar can lower it here, and yet raise it at room temperature, by bringing the Curie point nearer. No such permittivity has a check against measurements.", "A finer k-mesh moved a soft mode's force constant by up to 0.1 eV/Å² in rutile, anatase and SrTiO₃, which is about 3% of a permittivity of 100, and 30% of one of 1,000. Equivalent axes can differ by as much. Four cases were repeated whole on finer meshes, which moved their gaps by under 1%.", "In the first 63 repeats in Quantum ESPRESSO, with other potentials, PBEsol's 1/ε differed by a median 3%. Soft crystals differed more: KTaO₃'s permittivity was about 330 here and 2,500 there, and BaO's 109 and 75.", "The learned potential slightly favours polar forms. Of the first 135 cells that were searched again from another seed, two ended lower, by 1 and 4 meV per formula unit. "], "static_permittivity_normal_to_the_film": {"r²SCAN+rVV10": 18.0, "PBEsol": 19.1, "LDA": 17.8}, "static_permittivity_along_a_b_c": {"r²SCAN+rVV10": [113, 113, 18.0], "PBEsol": [143, 143, 19.1], "LDA": [97.7, 97.7, 17.8]}, "mean_static_permittivity": {"r²SCAN+rVV10": 81.4, "PBEsol": 102, "LDA": 71.0}, "optical_permittivity_along_a_b_c": {"PBEsol on the r²SCAN+rVV10 structure": [5.11, 5.11, 4.83], "PBEsol": [5.11, 5.11, 4.84], "LDA": [5.12, 5.12, 4.86]}, "normal to the film": {"static_permittivity's_numerical_range": {"r²SCAN+rVV10": [17.9, 18.2], "PBEsol": [18.9, 19.2], "LDA": [17.7, 17.9]}, "permittivity_between_fields_of_±1_MV_per_cm": {"r²SCAN+rVV10": 18.0, "PBEsol": 19.1, "LDA": 17.8}, "polarisation_gained_in_each_field_uC_per_cm2": {"r²SCAN+rVV10": [1.51, 1.51], "PBEsol": [1.6, 1.6], "LDA": [1.49, 1.49]}, "energy_stored_in_each_field_J_per_cm3": {"r²SCAN+rVV10": [0.75, 0.75], "PBEsol": [0.8, 0.8], "LDA": [0.74, 0.74]}}, "soft_mode_along_a_b_c_per_cm": {"r²SCAN+rVV10": [116, 116, 221], "PBEsol": [98, 98, 212], "LDA": [114, 114, 224]}, "its_share_of_the_ions'_permittivity": {"r²SCAN+rVV10": [0.91, 0.91, 0.29], "PBEsol": [0.91, 0.91, 0.32], "LDA": [0.84, 0.84, 0.31]}, "the_cell's_lowest_and_highest_optical_vibration_per_cm": {"PBEsol": [62, 792]}, "gap_eV": {"r²SCAN+rVV10": 2.38, "PBEsol": 1.95, "LDA": 1.95, "HSE06": 3.5, "dielectric-dependent hybrid": 3.77}, "dielectric-dependent_hybrid's_share_of_exact_exchange": 0.199, "space_group": {"r²SCAN+rVV10": "I4/mmm", "PBEsol": "I4/mmm", "LDA": "I4/mmm"}, "a_b_c_A": {"r²SCAN+rVV10": [3.91, 3.91, 12.485], "PBEsol": [3.9, 3.9, 12.438], "LDA": [3.864, 3.864, 12.316]}, "angles_deg": {"r²SCAN+rVV10": [90.0, 90.0, 90.0], "PBEsol": [90.0, 90.0, 90.0], "LDA": [90.0, 90.0, 90.0]}, "volume_per_formula_unit_A3": {"r²SCAN+rVV10": 95.42, "PBEsol": 94.6, "LDA": 91.95}, "mean_polar_shift_of_Ti_along_a_b_c_A": {"r²SCAN+rVV10": [0.0, 0.0, 0.0], "PBEsol": [0.0, 0.0, 0.0], "LDA": [0.0, 0.0, 0.0]}, "mean_angle_at_the_anions_that_join_octahedra_deg": {"r²SCAN+rVV10": 180.0, "PBEsol": 180.0, "LDA": 180.0}, "as_a_film": {"normal_along_a_b_c": [0.0, 0.0, 1.0], "electrode's_a_A": {"r²SCAN+rVV10": [3.91], "PBEsol": [3.9], "LDA": [3.864]}, "strain_of_a_that_sets_the_plane_percent": {"r²SCAN+rVV10": [0.87], "PBEsol": [0.72], "LDA": [0.78]}, "mean_stress_in_the_plane_GPa": {"r²SCAN+rVV10": 2.4, "PBEsol": 1.9, "LDA": 2.3}, "energy_over_the_stress-free_cell_meV_per_formula_unit": {"r²SCAN+rVV10": 12.7, "PBEsol": 8.2, "LDA": 10.5}}, "what_explains_them_in_r²SCAN+rVV10": {"by_element": {"Sr": {"mean_bond_A": 2.667, "shortest_bond_A": 2.459, "coordination": 8.6, "largest_shift_A": 0.03, "mean_PBEsol_born_charge_along_a_b_c_e": [2.37, 2.37, 2.72]}, "Ti": {"mean_bond_A": 1.961, "shortest_bond_A": 1.955, "coordination": 6.0, "largest_shift_A": 0.0, "mean_PBEsol_born_charge_along_a_b_c_e": [6.92, 6.92, 5.23]}, "O": {"largest_shift_A": 0.04, "mean_PBEsol_born_charge_along_a_b_c_e": [-2.92, -2.92, -2.67]}}, "framework's_bonds": {"ideal": 24, "lost": 0, "new": 0}, "valence_edge": {"over_the_mean_potential_at_the_oxygen_cores_eV": 121.85, "elements'_shares": {"O": 0.98}}, "conduction_edge": {"over_the_mean_potential_at_the_oxygen_cores_eV": 124.22, "elements'_shares": {"Ti": 0.95}}}, "changes": {"from": "Ruddlesden–Popper Sr₂TiO₄, as a (001) film at 0% biaxial strain", "1000 over the static permittivity normal to the film": {"r²SCAN+rVV10": 2.4, "PBEsol": 2.0, "LDA": 2.2, "methods_agree_on_the_sign": "yes"}, "1000 over the mean static permittivity": {"r²SCAN+rVV10": -6.5, "PBEsol": -5.5, "LDA": -5.5, "methods_agree_on_the_sign": "yes"}, "the permittivity between fields of ±1 MV/cm normal to the film": {"r²SCAN+rVV10": -0.9, "PBEsol": -0.7, "LDA": -0.7, "methods_agree_on_the_sign": "yes"}, "the gap, in eV": {"r²SCAN+rVV10": -0.05, "PBEsol": -0.05, "LDA": -0.04, "HSE06": -0.05, "dielectric-dependent hybrid": -0.05, "methods_agree_on_the_sign": "yes"}}, "r²SCAN+rVV10_structure": {"cell_A": [[3.91, 3.91, 0.0], [3.91, -3.91, 0.0], [0.0, 0.0, -12.485]], "fractional_positions": {"Sr": "0.0000 0.5000 0.1449; 0.0000 0.5000 0.8551; 0.5000 0.0000 0.1449; 0.5000 0.0000 0.8551; 0.0000 0.0000 0.6449; 0.0000 0.0000 0.3551; 0.5000 0.5000 0.6449; 0.5000 0.5000 0.3551", "Ti": "0.0000 0.5000 0.5000; 0.5000 0.0000 0.5000; 0.0000 0.0000 0.0000; 0.5000 0.5000 0.0000", "O": "0.0000 0.5000 0.6582; 0.0000 0.5000 0.3418; 0.2500 0.2500 0.5000; 0.0000 0.0000 0.1582; 0.0000 0.0000 0.8418; 0.5000 0.0000 0.6582; 0.5000 0.0000 0.3418; 0.2500 0.2500 0.0000; 0.2500 0.7500 0.5000; 0.2500 0.7500 0.0000; 0.7500 0.2500 0.5000; 0.7500 0.7500 0.5000; 0.5000 0.5000 0.1582; 0.5000 0.5000 0.8418; 0.7500 0.7500 0.0000; 0.7500 0.2500 0.0000"}}, "run_times": ["a search with the learned potential PET-MAD, 3 runs (20 to 28 atoms): 77 to 105 s each on 16 vCPUs (AMD EPYC).", "PBEsol relaxation in VASP, 5 runs (20 to 28 atoms): 163 to 1,332 s each on 16 vCPUs (AMD EPYC, Intel Xeon).", "PBEsol forces on displaced atoms in VASP, 2 runs (28 atoms): 1,040 to 1,245 s each on 16 vCPUs (AMD EPYC).", "r²SCAN+rVV10 relaxation in VASP, 3 runs (20 to 28 atoms): 786 to 2,132 s each on 16 vCPUs (AMD EPYC, Intel Xeon).", "PBEsol permittivity and Born charges by perturbation theory in VASP, 3 runs (28 atoms): 837 to 2,851 s each on 16 vCPUs (AMD EPYC).", "r²SCAN+rVV10 forces on displaced atoms in VASP, 4 runs (28 atoms): 692 to 951 s each on 16 vCPUs (AMD EPYC, Intel Xeon).", "r²SCAN+rVV10 relaxation under constant forces in VASP (28 atoms): 694 s on 16 vCPUs (AMD EPYC).", "r²SCAN+rVV10 levels on a fine mesh in VASP (28 atoms): 328 s on 16 vCPUs (Intel Xeon).", "PBEsol relaxation under constant forces in VASP (28 atoms): 233 s on 16 vCPUs (AMD EPYC).", "PBEsol levels on a fine mesh in VASP, 3 runs (28 atoms): 316 to 350 s each on 16 vCPUs (AMD EPYC).", "LDA relaxation in VASP, 3 runs (20 to 28 atoms): 248 to 1,963 s each on 16 vCPUs (AMD EPYC).", "LDA forces on displaced atoms in VASP, 2 runs (28 atoms): 329 to 466 s each on 16 vCPUs (AMD EPYC, Intel Xeon).", "LDA permittivity and Born charges by perturbation theory in VASP (28 atoms): 1,057 s on 16 vCPUs (AMD EPYC).", "LDA relaxation under constant forces in VASP (28 atoms): 151 s on 16 vCPUs (AMD EPYC).", "LDA levels on a fine mesh in VASP (28 atoms): 317 s on 16 vCPUs (AMD EPYC).", "HSE06 single point in VASP, 2 runs (28 atoms): 678 to 1,052 s each on 32 vCPUs (Intel Xeon).", "dielectric-dependent hybrid single point in VASP (28 atoms): 1,095 s on 32 vCPUs (AMD EPYC)."]}